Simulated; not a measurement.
{"formula": "Co2PoO3Cl2", "space_group": "P2_1/m", "property": "effective masses", "method": {"name": "r²SCAN+U+rVV10 without spin–orbit coupling or phonons, as the bare bands' conductivity masses, averaged over each edge's carriers at 300 K", "program": "The DFT code and BoltzTraP2 26.3.1", "known_error": "We have no test on magnets or on bands as narrow as its electrons', whose masses depend strongly on the functional and the U, and whose real carriers often hop as small polarons."}, "notes": ["The layers lie in the ab plane.", "A carrier's mass is the harmonic mean over directions.", "The distance to the next band is the least at one k-point, among the states within 0.1 eV of the edge.", "Spin–orbit coupling on its heavy atoms can change the masses markedly.", "The moments are held in their order, which a real crystal may have lost at 300 K. Another order, even of nearly the same energy, can halve or double a heavy mass.", "These masses can depend strongly on the U, and with the same U two codes differed by a quarter in one of our tests. Real carriers in such a crystal may hop as small polarons, which are left out.", "The remaining notes are on the crystal's structure and ground state.", "Nearly all the compounds of Po from which the hull is built are copies of like elements' compounds, so a missing competing phase is likelier than usual.", "Without spin–orbit coupling, the gap in r²SCAN+U+rVV10 of a compound of Pb, Bi or Po can be far wider than the real one, as it is in PbTe and Bi₂Te₃.", "With spin–orbit coupling a gap in r²SCAN+U+rVV10 is usually too narrow, so it needn't be nearer the real one than the gap without.", "r²SCAN+U+rVV10 can choose the wrong magnetic order, or give one to a crystal that really has none."], "caution": "The crystal's structure or ground state is in some doubt; see the notes after the results.", "values": {"electron_mass_mₑ": 7.0, "electron_masses_by_direction_mₑ": {"at 21° from [101]": 5.5, "along b": 5.5, "at 4° from [10−1]": 15}, "electron_mass_within_layers_mₑ": 6.7, "electron_density_of_states_mass_mₑ": 9.5, "effective_density_of_conduction_states_at_300_K_per_cm3": 7.3e+20, "distance_to_the_next_conduction_band_of_its_spin_eV": 0.0, "hole_mass_mₑ": 2.9, "hole_masses_by_direction_mₑ": {"along b": 1.2, "along c": 5.3, "normal to the bc plane": 38}, "hole_mass_within_layers_mₑ": 2.4, "hole_density_of_states_mass_mₑ": 5.5, "effective_density_of_valence_states_at_300_K_per_cm3": 3.3e+20, "distance_to_the_next_valence_band_of_its_spin_eV": 0.0}, "structure": {"cell": {"a": 5.112, "b": 6.791, "c": 8.021, "beta": 105.48}, "sites": [["Co", "2a", 0, 0, 0], ["Co", "2e", 0.2695, 0.25, 0.8055], ["Po", "2e", 0.6012, 0.25, 0.2697], ["O", "2e", 0.2452, 0.25, 0.0727], ["O", "4f", 0.2408, 0.5341, 0.8395], ["Cl", "2e", 0.1676, 0.25, 0.4935], ["Cl", "2e", 0.7427, 0.25, 0.7855]], "relaxed_in": "r²SCAN+U+rVV10 (U = 2.3 eV on Co)", "starting_structure": "a guess, made by putting other elements into another crystal's structure, with its cell estimated from like compounds, by learned potentials and a fit to DFT's volumes"}, "ground_state": {"method": "r²SCAN+U+rVV10", "program": "dft", "energy_above_hull_meV_per_atom": 12, "magnetic_order": "antiferromagnetic"}, "notes_on_the_results": {"notes": ["Two bands of one spin meet at the valence top, to within 5 meV.", "The magnetic cell is twice as large as the crystal's primitive cell. That folds the bands, so the next band can be the same one, brought from another wavevector.", "The remaining notes are on the crystal's structure and ground state.", "The ground state's band edges weren't searched for again with spin–orbit coupling, so its gap with that may be too wide."]}, "run_times": {"this_property": ["r²SCAN+U+rVV10 single point with band energies, 9 runs (32 atoms, 72 k-points, spin-polarised): from 3.8 min (bands at 1 k-point) to 17 min (bands at 254 k-points) on 16 vCPUs (Intel Xeon), summing to 92 min.", "BoltzTraP2, band interpolation and Boltzmann transport (32 atoms, 24 bands, 505 irreducible k-points): 17 s on 4 vCPUs (AMD EPYC).", "Together these used 25 vCPU-hours."]}}